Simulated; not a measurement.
{"formula": "Co4Si", "space_group": "P-1", "property": "orbital make-up of the electronic states", "method": {"name": "r²SCAN, with Löwdin's projections of the states", "program": "our DFT code", "known_error": "In our tests on 61 crystals, our DFT code and VASP agreed within 0.05 eV on a centre and 1 point on a share nine times in ten, but another choice of orbitals often changes a share by 10 to 60% of itself, and typically moves a centre by 0.1 eV, or by 0.3 for an early metal's d and 0.7 for a metal's p."}, "notes": ["Our DFT code projects the states on free atoms' orbitals, made orthogonal by Löwdin's method, and our own script averages over energy, so counts and shares are approximate.", "A shell's centre is the mean energy of the middle 80% of its filled states, over all its element's atoms, and its marks are the means around their 10% and 90% points. Its count includes its share of the bonds, so a formally empty shell has one too.", "Energies are from the Fermi level, and states are counted down to −12 eV, or −17 for Si 3p. A shell may have gaps between its marks, so its centre is a mean and needn't be a level. Weight in a distant band can pull a mark far out, and the centre too.", "Densities of states are of both spins, and are converged to about 5%, except beside narrow peaks and in dips. Those at the Fermi level are averaged over about 0.1 eV, so beside a steep edge they take in its tail.", "The rest of the states lies in shells that aren't named, such as most elements' outer s, or in no orbital, as between the atoms. Most metals' empty p shells aren't projected on, so their neighbours' counts and shares take in part of that weight.", "The remaining notes are on the crystal's structure and ground state.", "r²SCAN puts the magnetic metals Cr, Fe and Co too low in energy beside many of their compounds, so one that has been made can seem unstable, most of all where that element is among its competing phases.", "r²SCAN can give a metal moments that are too large, or that the real one lacks, and can choose the wrong order."], "structure": {"cell": {"a": 4.305, "b": 6.491, "c": 8.39, "alpha": 104.85, "beta": 90.12, "gamma": 109.36}, "sites": [["Co", "2i", 0.004, 0.349, 0.374], ["Co", "2i", 0.0875, 0.8554, 0.1241], ["Co", "2i", 0.1135, 0.5452, 0.8751], ["Co", "2i", 0.195, 0.0522, 0.6206], ["Co", "2i", 0.2192, 0.7524, 0.3776], ["Co", "2i", 0.2916, 0.2592, 0.1215], ["Co", "2i", 0.3131, 0.95, 0.8768], ["Co", "2i", 0.389, 0.4473, 0.6245], ["Si", "2i", 0.402, 0.1534, 0.3665], ["Si", "2i", 0.4874, 0.6583, 0.1281]], "relaxed_in": "r²SCAN", "starting_structure": "a calculated one from the Alexandria database"}, "values": {"filled_shells": {"Co 3d": {"electrons_per_atom": 7.8, "centre_eV": -2.72, "lower_mark_eV": -5.0, "upper_mark_eV": -0.8}, "Si 3p": {"electrons_per_atom": 3.2, "centre_eV": -5.1, "lower_mark_eV": -7.7, "upper_mark_eV": -1.5}}, "states_at_the_fermi_level_per_eV_per_atom": 0.73, "mean_states_per_eV_per_atom_in_ranges_from_the_fermi_level": {"−1.5 to 0 eV": 1.06, "−0.3 to 0 eV": 0.74, "0 to 0.3 eV": 0.92, "0 to 1.5 eV": 0.9}, "shares_at_the_fermi_level_percent": {"Co 3d": 86, "Si 3p": 6, "the rest": 8}, "states_at_the_fermi_level_per_eV_per_atom_of_its_element": {"Co 3d": 0.78, "Si 3p": 0.21}}, "ground_state": {"method": "r²SCAN", "program": "our DFT code", "energy_above_hull_meV_per_atom": 73, "magnetic_order": "ferromagnetic"}, "notes_on_the_results": {"notes": ["Within 1.5 eV of the Fermi level the density of states, per eV and atom and averaged over about 0.1 eV, is highest (1.96) at the lower end of that range. Within 1.5 eV of the Fermi level it is lowest (0.46) at the upper end of that range."]}, "run_times": {"this_property": ["Our DFT code, r²SCAN single point with density of states (20 atoms, 270 k-points, 1,408-point k-mesh for the density of states, spin-polarised): 8.2 min on 16 vCPUs (AMD EPYC)."]}}